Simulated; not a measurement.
{"formula": "Ca2CoVO6", "space_group": "P2_1/m", "property": "refractive index and optical absorption", "method": {"name": "r²SCAN+U by independent particles, moved to HSE06's gap, without excitons, local fields, phonons or spin–orbit coupling", "program": "dft", "known_error": "We have no test on magnets, and in our tests on 54 other crystals with direct gaps over 1.2 eV, it missed the refractive index measured below the gap by 3% on average."}, "notes": ["In a magnet one shift for all transitions is crude, and those within an ion's own shell, which colour many such crystals, are missing.", "The onsets share the error of HSE06's gap. In our tests on 44 magnetic insulators of 3d metals, HSE06 missed the measured gap, mostly an edge of absorption, by 0.7 eV on average, and was usually too wide.", "The remaining notes are on the crystal's structure and ground state.", "In our tests on oxides, the gap in r²SCAN with a U missed measured ones by 0.5 eV on average, and was about as often too wide as too narrow.", "r²SCAN+U can choose the wrong magnetic order, or give one to a crystal that really has none."], "caution": "Some of these results are doubtful; see the notes after them.", "structure": {"cell": {"a": 5.341, "b": 7.397, "c": 5.45, "beta": 90.12}, "sites": [["Ca", "2e", 0.0107, 0.25, 0.4508], ["Ca", "2e", 0.4915, 0.25, 0.955], ["Co", "2a", 0, 0, 0], ["V", "2d", 0.5, 0, 0.5], ["O", "2e", 0.5793, 0.25, 0.5199], ["O", "2e", 0.9288, 0.25, 0.0133], ["O", "4f", 0.2223, 0.0391, 0.6972], ["O", "4f", 0.3047, 0.0414, 0.2227]], "relaxed_in": "r²SCAN+U (U = 2.3 eV on Co and 1 eV on V)", "starting_structure": "a calculated one from the Open Quantum Materials Database"}, "values": {"refractive_index_at_long_wavelengths": 2.52, "electronic_permittivity": 6.36, "refractive_index_at_589_nm": 2.78, "refractive_index_at_589_nm_by_polarisation": {"at 21° from a": 2.69, "at 21° from c": 2.72, "along b": 2.91}, "birefringence_at_long_wavelengths": 0.129, "birefringence_at_589_nm": 0.212, "abbe_number": null, "onset_of_direct_absorption_at_1_per_μm_eV": 2.76, "onset_above_band_gap_eV": 0.26, "onset_of_direct_absorption_at_10_per_μm_eV": 2.88, "direct_absorption_at_589_nm_per_μm": 0, "efficiency_of_an_ideal_solar_cell_0.5_μm_thick_by_direct_absorption_percent": 6.9}, "ground_state": {"method": "r²SCAN+U", "program": "dft", "energy_above_hull_meV_per_atom": 88, "magnetic_order": "antiferromagnetic", "kind_of_order_is_decided_in_this_method": false}, "notes_on_the_results": {"notes": ["Every transition is moved up by 1.14 eV, which makes the least direct gap 2.76 eV, as in HSE06. The band gap in HSE06 is 2.50 eV, and without phonons nothing is absorbed between the two.", "The transition across r²SCAN+U's least direct gap is weak: its Kane energy 2|p|²/m is 0.24 eV, as a mean over polarisations. Several states lie at each end, and the Kane energy is summed over those at one end. The first transition at that point whose mean Kane energy is 1 eV or more lies 0.89 eV higher.", "The polarisations' onsets lie close together: their spread, from where one reaches 1 per μm to where all do, is 0.05 eV.", "Up to 10 eV, the mean ε₂, smoothed by 0.1 eV, has peaks of 11 at 4.3 eV and 3.2 at 7.0 eV.", "The mean index rises by 0.2973 from 656 to 486 nm, for an Abbe number of 6.0, which doesn't count, since with phonons the crystal would absorb some of that light across its indirect gap.", "Sunlight (AM1.5G) offers 6.2 mA/cm² above the band gap of 2.50 eV, of which a film 500 nm thick on a mirror, with no reflection at its front, absorbs 3.4 by direct transitions. With only the radiative loss of a perfect absorber with that gap, a film's efficiency would be 6.9%."]}, "run_times": {"this_property": ["HSE06 single point with band energies (40 atoms, 16 k-points, bands at 7 k-points, spin-polarised): 2.1 min on 16 vCPUs (AMD EPYC).", "r²SCAN+U single point with independent-particle optics (40 atoms, 105 k-points, 354 bands, k·p interpolation between the k-points, spin-polarised): 3.8 min on 16 vCPUs (AMD EPYC).", "r²SCAN+U single point with independent-particle optics (40 atoms, 105 k-points, 1 k-point for the optics, 133 empty bands, spin-polarised): 93 s on 16 vCPUs (AMD EPYC).", "Together these used 2.0 vCPU-hours."]}}